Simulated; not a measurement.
{"formula": "Ba5Nb4O15", "space_group": "P-3m1", "property": "vacancy", "of": {"defect": "Ba vacancy", "site": ["Ba", "2d", "1/3", "2/3", 0.5708], "charge": 0}, "method": {"name": "r²SCAN supercell, relaxed in a fixed cell", "program": "dft", "known_error": "In 25 pure metals the vacancy's energy was 0.3 eV from the measured one on average and up to 1.1 eV off, and five vacancies other than O's in compounds with a gap were 0.2 to 1.1 eV too low; no alloy or metallic compound was checked, and of magnetic compounds only two oxides, whose O vacancies were 0.3 and 0.9 eV too high."}, "notes": ["It is in a supercell of 72 atoms that repeats every 10.1 Å.", "In the compound the chemical potential of Ba is at most its element's, and wherever it is lower, the vacancy costs less by as much.", "Only the neutral defect was calculated, though in a crystal with a gap a charged one may cost less.", "An element's sites are numbered in the order in which the structure lists them.", "The remaining notes are on the crystal's structure and ground state.", "In a wide-gap oxide of Ti, V, Nb, Ta, Mo or W, the gap in r²SCAN is typically 0 to 15% below the measured edge of absorption, by our tests."], "values": {"formation_energy_with_its_atom_put_in_its_element_eV": 9.5, "element_as": "bcc Ba (space group Im-3m)", "change_of_net_moment_muB": 0.0}, "structure": {"cell": {"a": 5.812, "c": 11.82}, "sites": [["Ba", "1a", 0, 0, 0], ["Ba", "2d", "1/3", "2/3", 0.2084], ["Ba", "2d", "1/3", "2/3", 0.5708], ["Nb", "2c", 0, 0, 0.3169], ["Nb", "2d", "1/3", "2/3", 0.8949], ["O", "3e", 0.5, 0, 0], ["O", "6i", 0.1634, 0.8366, 0.387], ["O", "6i", 0.1697, 0.8303, 0.8082]], "relaxed_in": "r²SCAN", "starting_structure": "a measured one from the Crystallography Open Database"}, "ground_state": {"method": "r²SCAN", "program": "dft", "energy_above_hull_meV_per_atom": 0, "magnetic_order": "none"}, "notes_on_the_results": {"notes": ["Of the sites that DFT relaxed, the cheapest is Ba3. With no atom moved, it would take 11.26 eV in a run without spin, and perhaps far less with spin.", "Relaxing moves the nearest atoms: 12 O by between 0.64 Å inwards and 0.19 Å outwards. The only distance that shortens by 0.4 Å or more, to under 3.6 Å, is O–O, from 2.85 to 1.48 Å.", "The crystal's gap in r²SCAN is 3.21 eV, and the vacancy leaves no level deep in it, and no free electrons or holes. Its filled levels lie up to about 0.3 eV above the valence band.", "One Nb lies 7.0 Å away, about as far as the supercell reaches, yet its bond to one O, which is 5.3 Å from the defect, goes from 1.94 to 2.16 Å. So the distortion may be that of the defect and its copies together, and a lone one's may differ. A learned potential (PET-OMat) gave DFT its first guesses, and found no other low minimum by pushing the atoms around this vacancy. 11 further starting structures for DFT had a new bond between two of the vacancy's anions. One of those gave the lowest form. Also relaxed: Ba2 from a starting structure with bonded anions, 0.09 eV higher (its largest move is O's 1.38 Å and its shortest new contact is O–O at 1.47 Å); Ba3 from a starting structure with bonded anions, 0.16 eV higher (its largest move is O's 1.38 Å and its shortest new contact is O–O at 1.48 Å); Ba3 from its first guess, 0.51 eV higher (its largest move is Ba's 0.35 Å); Ba1 from a starting structure with bonded anions, 0.54 eV higher; Ba1 from its first guess, 0.59 eV higher; Ba2 from its first guess, 0.84 eV higher; Ba1 from a starting structure with bonded anions, 0.94 eV higher; Ba3 from a starting structure with bonded anions, 0.96 eV higher; Ba1 from a starting structure with bonded anions, 1.26 eV higher; Ba2 from a starting structure with bonded anions, 1.32 eV higher; Ba3 from a starting structure with bonded anions, 1.34 eV higher; Ba2 from a starting structure with bonded anions, 1.45 eV higher."]}, "run_times": {"this_property": ["The learned potential PET-OMat, relaxations of a supercell with a vacancy (71 atoms, 3 defect positions): 84 s on 16 vCPUs (Intel Xeon).", "r²SCAN relaxation in a fixed cell, 20 runs (2×2×2 k-mesh): from 22 s (71 atoms, 5 steps) to 1.8 min (71 atoms, 19 steps) on 16 vCPUs (AMD EPYC), summing to 16 min.", "r²SCAN single point, 38 runs (71 atoms): from 21 s to 79 s (both of those: 2×2×2 k-mesh, spin-polarised) on 16 vCPUs (AMD EPYC), summing to 26 min.", "r²SCAN single point, 3 runs: from 6 s (24 atoms, 24 k-points) to 19 s (71 atoms, 2×2×2 k-mesh) on 4 vCPUs (AMD EPYC), summing to 32 s.", "Together these used 11 vCPU-hours.", "Its runs, timed or not, include those on the perfect crystal, but not any shared ones behind its element's energy."]}}